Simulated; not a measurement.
{"formula": "CaVP4O12", "space_group": "C2/c", "property": "lattice thermal conductivity", "of": {"temperature_K": 600}, "method": {"name": "the phonons' Boltzmann equation with three-phonon, four-phonon and isotope scattering but none by spins, and wave-like tunnelling between branches, on forces from r²SCAN+U", "program": "The DFT code, phono3py 4.13 and FourPhonon 1.3, with our own scripts for the force constants", "known_error": "In our tests near 300 K, some in PBEsol, crystals that were too anharmonic for this method or had imaginary modes came out at 0.3 to 4 times the measured value."}, "notes": ["The crystal is taken as perfectly ordered, and any mixing of its elements on one kind of site, as in a solid solution, would usually lower the conductivity, and greatly if their masses differ widely.", "The forces are those of the ferromagnetic state that was calculated, at 0 K. Heat that the spins carry is left out, and so is their scattering of phonons. That scattering would lower the lattice's part, above all where the spins are disordered. In our test at 300 K, MnF₂, MnO and MnTe, and NiO and Fe₂O₃ with a U, came out at 0.7 to 1.4 times their measured conductivities, but Cr₂O₃ at 3.4 times.", "An element's sites are numbered in the order in which the structure lists them.", "Wavevectors q are in the reciprocal axes of the conventional cell.", "The remaining notes are on the crystal's structure and ground state.", "In our tests on oxides, the gap in r²SCAN with a U missed measured ones by 0.5 eV on average, and was about as often too wide as too narrow.", "r²SCAN+U can choose the wrong magnetic order, or give one to a crystal that really has none."], "caution": "Some of these results are doubtful; see the notes after them.", "structure": {"cell": {"a": 12.286, "b": 8.726, "c": 10.083, "beta": 118.83}, "sites": [["Ca", "4e", 0, 0.5491, 0.25], ["V", "4c", 0.25, 0.25, 0], ["P", "8f", 0.0045, 0.2214, 0.4721], ["P", "8f", 0.1908, 0.0034, 0.6947], ["O", "8f", 0.0379, 0.3607, 0.4178], ["O", "8f", 0.0534, 0.2394, 0.9265], ["O", "8f", 0.0841, 0.1164, 0.1703], ["O", "8f", 0.1256, 0.1168, 0.5534], ["O", "8f", 0.2119, 0.4198, 0.8276], ["O", "8f", 0.2311, 0.0834, 0.8393]], "relaxed_in": "r²SCAN+U (U = 1 eV on V)", "starting_structure": "a calculated one from the Materials Project"}, "values": {"conductivity_W_per_m_K": null}, "ground_state": {"method": "r²SCAN+U", "program": "dft", "energy_above_hull_meV_per_atom": 10, "magnetic_order": "ferromagnetic", "kind_of_order_is_decided_in_this_method": false}, "notes_on_the_results": {"notes": ["The conductivity isn't settled, since the calculation gives its phonons a mean width of 11.2% of their frequencies, which is too wide for the method, whose limit is 8%. That width may be the method's error, since the crystal has stiff bonds, with phonons up to 1361 cm⁻¹, and where such bonds swing, as in a molecular ion, this method can overstate four-phonon scattering. Without four-phonon scattering, whose calculated rates are unsure once they are so high, the mean width would be 3.5%. The fitted force constants give no imaginary phonon.", "The solution itself came to 1.12 W/(m K), as a mean over directions. That and the figures below may be far off, and count as no values. In our tests, crystals that were too anharmonic mostly came out at 0.4 to 0.9 times their measured conductivities, but CuI at 4 times. The force constants were fitted to the forces in 70 randomly displaced supercells, with Born charges found by perturbation theory with PBEsol+U, on the crystal as relaxed in that, with a U of 2.4 eV on V.", "By direction, the solution came to 1.01 W/(m K) along a, 1.24 along b and 1.01 along c, and its principal values are 0.96, 1.15 and 1.24. The lowest lies 30° from a.", "The heat capacity is 2.67 MJ/(m³ K). In displacements as large as classical thermal motion's, the cubic forces are 19% of the harmonic ones. The strongest bonds set that figure, which says little of a loosely held atom. Over all the modes, most of which carry little heat, the phonons' widths are on average 11.2% of their frequencies, and would be 3.5% without four-phonon scattering. Four-phonon collisions make 46% of the scattering of those that carry the heat.", "Half of the heat is carried by phonons below 104 cm⁻¹, and nine tenths below 532, in a spectrum that reaches 1361 and whose widest gap runs from 1149 to 1266. Half is carried by free paths of over 0.82 nm, in modes that hold 3.0% of the heat capacity. Half is carried by phonons that are faster than 1.8 km/s, and half by those that live longer than 0.51 ps. These medians follow whichever modes still carry the heat, so more scattering can raise them.", "By frequency, in steps of 100 cm⁻¹ from zero, the shares of the heat are 49, 19, 16, 3, 1, 5, 0, 1, 0 and 0%, with 5% above 1000. By branch, counted from the lowest at each wavevector, the first 6 carry 20, 10, 7, 1, 1 and 3%, and the other 102 together 57%.", "These are the 8 modes with the largest shares of the heat on this mesh of 150 wavevectors, each with its number of equivalent wavevectors, its frequency, speed and lifetime, and their joint share: branch 1 at q = (1/3, 0, 0), ×2, 24 cm⁻¹, 2.4 km/s, 12 ps, 5.3%; branch 2 at q = (0, 1/5, 0), ×2, 37 cm⁻¹, 4.2 km/s, 3.1 ps, 3.7%; branch 1 at q = (0, 1/5, 0), ×2, 20 cm⁻¹, 2.7 km/s, 6.6 ps, 3.3%; branch 1 at q = (1/3, 1/5, 0), ×4, 41 cm⁻¹, 4.2 km/s, 1.4 ps, 3.2%; branch 3 at q = (0, 0, 1/5), ×2, 36 cm⁻¹, 4.1 km/s, 2.6 ps, 2.9%; branch 3 at q = (0, 1/5, 0), ×2, 48 cm⁻¹, 5.9 km/s, 0.93 ps, 2.2%; branch 1 at q = (1/3, 1/5, −1/5), ×4, 33 cm⁻¹, 2.8 km/s, 2.1 ps, 2.1%; branch 1 at q = (1/3, 0, −1/5), ×2, 32 cm⁻¹, 2.8 km/s, 2.3 ps, 1.5%. The modes nearest Γ also stand for the longer waves that the mesh misses, so their shares, and those of the lowest frequencies, depend on the mesh. The four-phonon rates are sampled at random, so the lifetime and share of a mode that is scattered mostly that way can be far off.", "It would be 56% higher without four-phonon scattering, the same with one isotope of each element, and the same by relaxation times. Tunnelling between modes gives 74% of it, or 0.83 W/(m K), which is left out of the shares of the heat above. Our own correction for the longest sound waves, which phono3py's mesh samples poorly, gives 3% of the conductivity. In grains of 100 nm, whose walls scatter every phonon, it is 1.10 W/(m K), or 98% as much. That includes 0.83 W/(m K) of tunnelling, which was calculated again with the walls' scattering added to the modes' widths. Of the heat in those grains, tunnelling aside, half is carried below 114 cm⁻¹ and nine tenths below 538, and the lowest three branches carry 35%. With tunnelling, the conductivity within such a grain is 0.99 W/(m K) along a, 1.23 along b and 1.00 along c. Tunnelling isn't calculated again for the mean values without four-phonon scattering and with one isotope of each element, but is held at 0.83 W/(m K).", "By the fitted force constants, the lowest optical mode at Γ is 59 cm⁻¹, with 86% of its kinetic energy on O (37% on O4 and 26% on O3); and the lowest mode of the waves that double the cell, at the zone-boundary point q = (1, 0, 0), is 31 cm⁻¹, with 82% of its kinetic energy on O (32% on O4 and 25% on O3). Under 40 cm⁻¹ the fit can be off by tens of cm⁻¹, and can hide a weak instability. A mode can be low because its atoms are heavy, so these shares needn't show which atom is held most loosely.", "At 600 K its phonons are strongly damped. Heat then also shifts their frequencies, which is left out, and can change the value by a third or more. The widths and the four-phonon share may be too high, and the conductivity too low, since the crystal has stiff bonds, with phonons up to 1361 cm⁻¹, and where such bonds swing, as in a molecular ion, this method can overstate four-phonon scattering.", "A separate calculation of its harmonic spectrum, by frozen waves, found no imaginary mode at its own wavevectors.", "The remaining notes are on the crystal's structure and ground state.", "The magnetic order is undecided, since the lowest states are too close to rank with confidence.", "The gap depends on the order: in r²SCAN+U and on the same k-points, another state, with opposed spins and no net moment, has a gap that is 0.15 eV wider."]}, "run_times": {"this_property": ["Drawing of randomly displaced supercells: 6 s on 4 vCPUs (AMD EPYC).", "r²SCAN+U single point, 20 runs (spin-polarised): from 26 s (108 atoms, 4 k-points) to 84 s (180 atoms, 4 k-points) on 16 vCPUs, summing to 19 min.", "r²SCAN+U single point, 52 runs (spin-polarised): from 35 s (108 atoms, 2 k-points) to 9.0 min (180 atoms, 2 k-points) on 4 vCPUs, summing to 2.1 h.", "r²SCAN+U single point, 2 runs (180 atoms, spin-polarised): 4 s (2 k-points) and 6 s (6 k-points) on one H100 GPU.", "PBEsol+U single point (36 atoms, 18 k-points, spin-polarised): 30 s on 4 vCPUs (Intel Xeon Platinum 8488C).", "PBEsol+U single point (36 atoms, 84 k-points, spin-polarised): 22 s on 16 vCPUs (AMD EPYC).", "PBEsol+U relaxation (36 atoms, 18 k-points, spin-polarised, 7 steps): 49 s on 4 vCPUs (Intel Xeon 6975P-C).", "PBEsol+U single point with band energies, 2 runs (36 atoms, 84 k-points, spin-polarised): 98 s (bands at 20 k-points) and 2.3 min (bands at 67 k-points) on 4 vCPUs (Intel Xeon 6975P-C).", "PBEsol+U DFPT permittivity and Born charges with their ground state (36 atoms, 36 k-points, further k-points of its own for the field's response, spin-polarised): 1.8 min on 16 vCPUs (AMD EPYC).", "phono3py and FourPhonon, phonon Boltzmann transport with three-phonon scattering and randomly sampled four-phonon processes, after a fit of force constants to given forces (36 atoms, 150 three-phonon q-points): 14 min on 16 vCPUs (AMD EPYC).", "Together these used 18 vCPU-hours and 10 s of an H100."]}}